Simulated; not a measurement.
{"formula": "C14H26Cu2N4O10", "space_group": "P-1", "property": "magnetic ground state among collinear orders", "method": {"name": "r²SCAN+rVV10", "program": "dft", "known_error": "On insulators without a U in our tests, it told rightly whether a magnet has a net moment or is an antiferromagnet in 124 of 135, missed measured ordered moments by 0.4 μB on average, and gave an order to 9 of 22 that really have none. Its competing phases and elements may have used one too. Put on one zero, their energies agreed within 0.13 meV per atom in nine of ten, but about one magnetic run in fifty ended in another state."}, "notes": ["The formula unit of a net moment is CuC₇O₅N₂H₁₃.", "The moments are spins alone, and a site's is that within a sphere whose radius is about 0.4 of its atom's shortest bond.", "A label such as N1 counts that element's sites, in the structure's order.", "r²SCAN binds monovalent Cu in oxides too weakly against divalent Cu and the metal, by about 0.1 eV for each Cu atom in our test against measurement. So it makes Cu₂O unstable against CuO and Cu, though the real one is stable.", "Without a U, the gap in r²SCAN+rVV10 of a compound with moments on an open d shell can be several times too narrow."], "caution": "Some of these results are doubtful; see the notes after them.", "values": {"magnetic_order": "ferromagnetic", "kind_of_order_is_decided_in_this_method": false, "net_moment_μB_per_formula_unit": 1.0, "magnetisation_T": 0.047, "site_moments_μB": {"N1": 0.03, "N2": 0.03, "Cu1": 0.66, "Cu2": 0.67, "O1": 0.05, "O3": 0.05}, "list_of_orders": [{"order": "spins opposed in none of the Cu1–Cu2 pairs at 4.33 Å, none at 6.73 Å and all of the Cu1–Cu1 pairs at 8.79 Å", "energy_meV_per_magnetic_atom": -0.5}, {"order": "spins opposed in none of the Cu1–Cu2 pairs at 4.33 Å, all at 6.73 Å and none of the Cu1–Cu1 pairs at 8.79 Å", "energy_meV_per_magnetic_atom": -0.5}, {"order": "spins opposed in half of the Cu1–Cu2 pairs at 4.33 Å, half at 6.73 Å and none of the Cu1–Cu1 pairs at 8.79 Å", "energy_meV_per_magnetic_atom": -0.5}, {"order": "spins opposed in all of the Cu1–Cu2 pairs at 4.33 Å, all at 6.73 Å and all of the Cu1–Cu1 pairs at 8.79 Å", "energy_meV_per_magnetic_atom": -0.4}, {"order": "parallel spins", "energy_meV_per_magnetic_atom": 0}]}, "structure": {"cell": {"a": 7.357, "b": 8.605, "c": 8.788, "alpha": 100.45, "beta": 93.25, "gamma": 114.87}, "sites": [["N", "2i", 0.1063, 0.8751, 0.1259], ["N", "2i", 0.3428, 0.5329, 0.1707], ["H", "2i", 0.0169, 0.2286, 0.8539], ["H", "2i", 0.104, 0.2881, 0.5859], ["H", "2i", 0.1744, 0.8242, 0.0464], ["H", "2i", 0.1706, 0.0173, 0.3598], ["H", "2i", 0.2249, 0.4121, 0.166], ["H", "2i", 0.282, 0.6093, 0.1353], ["H", "2i", 0.3099, 0.8941, 0.32], ["H", "2i", 0.3004, 0.1202, 0.853], ["H", "2i", 0.3452, 0.6354, 0.4108], ["H", "2i", 0.3743, 0.0883, 0.25], ["H", "2i", 0.4581, 0.1877, 0.0091], ["H", "2i", 0.4216, 0.2652, 0.661], ["H", "2i", 0.4956, 0.5206, 0.373], ["Cu", "1a", 0, 0, 0], ["Cu", "1e", 0.5, 0.5, 0], ["C", "2i", 0.0464, 0.6614, 0.6021], ["C", "2i", 0.056, 0.3799, 0.5482], ["C", "2i", 0.0787, 0.8311, 0.7091], ["C", "2i", 0.1043, 0.5403, 0.6509], ["C", "2i", 0.2321, 0.586, 0.8064], ["C", "2i", 0.2484, 0.974, 0.2723], ["C", "2i", 0.4461, 0.6112, 0.3333], ["O", "2i", 0.0346, 0.1885, 0.1842], ["O", "2i", 0.1981, 0.9727, 0.6819], ["O", "2i", 0.26, 0.4617, 0.8461], ["O", "2i", 0.3072, 0.7419, 0.884], ["O", "2i", 0.3351, 0.1897, 0.9622]], "relaxed_in": "r²SCAN+rVV10", "starting_structure": "a measured one from the Crystallography Open Database"}, "ground_state": {"method": "r²SCAN+rVV10", "program": "dft", "energy_above_hull_meV_per_atom": 142}, "notes_on_the_results": {"notes": ["By their coarse meshes of k-points, the list's energies can be several meV off.", "The lowest orders that were compared lie within 1 meV per magnetic atom of each other, so in this method the crystal would order only below about 10 K, if at all, unless other pairs of spins couple more strongly.", "The magnetic order is undecided, since the lowest states are too close to rank with confidence. One of them has opposed spins and no net moment, and the values are for another.", "No state is clearly lower than this one, of those found from 13 collinear starts. The list's distances and energies, per Cu, are from rougher runs with fewer k-points, on the structure relaxed from parallel spins. With the full k-points, and relaxed only where that promised a gain, the best other state lies 0.3 meV per Cu lower. That is so slight that parallel spins are shown by convention. In the rougher runs, an opposed order at −0.4 meV per Cu has a gap in r²SCAN+rVV10 that is 0.16 eV wider than parallel spins'. The list leaves out further states, from −0.5 up."]}}